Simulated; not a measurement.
{"formula": "Sr2InReO6", "space_group": "P2_1/c", "property": "magnetic ordering temperature, exchange couplings and magnons", "method": {"name": "r²SCAN fit to collinear orders' energies, with a classical Monte Carlo", "program": "The DFT code and UppASD 6.0.2", "known_error": "On insulators in our tests, it came within a quarter of the measured ordering temperature for 8 of 17, and was mostly too high."}, "notes": ["The couplings are from the energies of collinear orders, with the relaxed crystal held. 17 runs were made, in cells of up to 40 atoms. The k-meshes have 36 to 72 points.", "The Curie–Weiss temperature is much rougher than an ordering temperature, and can have the wrong sign where couplings compete.", "A coupling's neighbours are the number of such pairs that an atom of its first site has, on average.", "With the same couplings, quantum spins S would have mean-field and Curie–Weiss temperatures (S + 1)/S times as large as these classical ones.", "The values leave out spin–orbit coupling.", "The remaining notes are on the crystal's structure and ground state.", "The magnetic orders were compared without spin–orbit coupling, which is strong on Re, and can change which is lowest.", "r²SCAN can choose the wrong magnetic order, or give one to a crystal that really has none."], "caution": "Some of these results are doubtful; see the notes after them.", "values": {"curie_temperature_K": 57, "mean_field_temperature_K": 74, "curie_weiss_temperature_K": 74, "model_keeps_the_order": true, "magnon_bandwidth_meV": 35, "spin_wave_stiffness_meV_Å2": 98, "exchange_stiffness_pJ_per_m": 0.6, "mean_spins_with_what_they_induce_μB": {"Re": 2.0}, "chief_couplings": [{"pair": "Re–Re", "distance_Å": 5.69, "neighbours": 4, "J_meV": 2.04}, {"pair": "Re–Re", "distance_Å": 5.73, "neighbours": 4, "J_meV": 2.28}, {"pair": "Re–Re", "distance_Å": 5.73, "neighbours": 2, "J_meV": 1.17}, {"pair": "Re–Re", "distance_Å": 5.73, "neighbours": 2, "J_meV": -0.25}]}, "structure": {"cell": {"a": 5.714, "b": 5.737, "c": 9.912, "beta": 125.65}, "sites": [["Sr", "4e", 0.2558, 0.0312, 0.7489], ["In", "2a", 0, 0, 0], ["Re", "2d", 0.5, 0, 0.5], ["O", "4e", 0.1964, 0.0126, 0.2628], ["O", "4e", 0.259, 0.7074, 0.0382], ["O", "4e", 0.335, 0.2273, 0.0331]], "relaxed_in": "r²SCAN", "starting_structure": "a calculated one from the Open Quantum Materials Database"}, "ground_state": {"method": "r²SCAN", "program": "dft", "energy_above_hull_meV_per_atom": 37, "magnetic_order": "ferromagnetic"}, "notes_on_the_results": {"notes": ["They are fitted to E = −Σ J e·e over pairs of unit vectors, so a positive J favours parallel spins. There are 6 couplings, out to 8.1 Å, which take in those of longer bonds. Of the couplings, 2 are too small to tell from none, and taken as none. The fit misses the energies by 0.27 meV per spin, where those energies span 17 meV per spin. So large a misfit could hide weak couplings that matter, so the results are rough.", "All of one atom's couplings add up to: Re +19.1 meV.", "In the model this order is stable against every small turn, so no spiral, canting or other order lies lower.", "The magnons are from linear spin-wave theory without anisotropy. Their stiffness is the geometric mean of three principal values that run from 62 to 140 meV Å².", "The remaining notes are on the crystal's structure and ground state.", "Without a U, the gap in r²SCAN of a compound with moments on an open d shell can be several times too narrow."]}, "run_times": {"this_property": ["r²SCAN single point, 17 runs (spin-polarised): from 13 s (20 atoms, 72 k-points) to 36 s (40 atoms, 40 k-points) on 16 vCPUs (AMD EPYC), summing to 6.5 min.", "UppASD, classical Heisenberg Monte Carlo temperature scan with the model's ground state and spin waves (2 spins and 12 couplings per cell, supercells of some thousands of spins): 27 s on 16 vCPUs (AMD EPYC).", "Together these used 1.9 vCPU-hours."]}}